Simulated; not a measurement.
{"formula": "K4AuBrCl2", "space_group": "P2/m", "property": "spin–orbit splittings at the band edges", "method": {"name": "r²SCAN with spin–orbit coupling", "program": "dft", "known_error": "In our tests on 11 semiconductors with no atom heavier than tellurium, r²SCAN's split-off energies were typically 5% under the measured ones (in Carrier and Wei, arXiv:cond-mat/0403409), while its gaps are usually too narrow, and its spin splittings have had only one test against measurement (Sakano et al., arXiv:1205.3005)."}, "notes": ["The bands, and so the gap, were made self-consistent with spin–orbit coupling, with no atom moved.", "The crystal has an inversion, which with time reversal keeps every level twofold, so no band's spins are split.", "Coordinates of k are in the reciprocal axes of the conventional cell.", "The remaining notes are on the crystal's structure and ground state.", "In our tests on compounds of Rh, Ir, Pd, Pt or Au with oxygen or a halogen, the gap in r²SCAN+rVV10 was typically 30 to 50% narrower than HSE06's, which may itself be too wide.", "With spin–orbit coupling a gap in r²SCAN+rVV10 is usually too narrow, so it needn't be nearer the real one than the gap without."], "values": {"r²SCAN_gap_without_the_coupling_eV": 3.54, "r²SCAN_gap_with_the_coupling_eV": 3.42, "valence_top_at": "zone-boundary point k = (0, 0.5, 0)", "conduction_bottom_at": "zone-boundary point k = (0, 0.5, 0)", "valence_spin_splitting_meV": 0, "valence_spin_splitting_coefficient_α_eV_Å": 0, "conduction_spin_splitting_meV": 0, "conduction_spin_splitting_coefficient_α_eV_Å": 0}, "structure": {"cell": {"a": 7.826, "b": 4.493, "c": 7.88, "beta": 109.15}, "sites": [["K", "2m", 0.2468, 0, 0.7365], ["K", "2n", 0.2569, 0.5, 0.2653], ["Au", "1a", 0, 0, 0], ["Br", "1e", 0.5, 0.5, 0], ["Cl", "1f", 0, 0.5, 0.5], ["Cl", "1g", 0.5, 0, 0.5]], "relaxed_in": "r²SCAN+rVV10", "starting_structure": "a calculated one from the Alexandria database"}, "ground_state": {"method": "r²SCAN+rVV10", "program": "dft", "energy_above_hull_meV_per_atom": 41, "magnetic_order": "none"}, "notes_on_the_results": {"notes": ["Without the coupling, neither edge is a threefold level that lies clear of the other bands, so no split-off energy is given."]}, "run_times": {"this_property": ["r²SCAN single point, 2 runs (8 atoms): 9 s (32 k-points) and 47 s (144 k-points) on 4 vCPUs (Intel Xeon).", "r²SCAN single point with band energies, 2 runs (8 atoms, 32 k-points): 20 s (bands at 24 k-points) and 38 s (bands at 94 k-points) on 4 vCPUs (Intel Xeon).", "r²SCAN+SOC single point with band energies (8 atoms, 32 k-points, with a search for the band edges over many further k-points): 15 s on 16 vCPUs (Intel Xeon).", "Together these used 12 vCPU-minutes."]}}